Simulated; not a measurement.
{"material": "P4/nmm HfSiS(001) on Pm-3n W(100)", "family": "joints between two conductors", "design": {"substrate": "W Pm-3n", "film": "HfSiS", "fit": 1}, "method": "One abrupt interface between two stoichiometric slabs in vacuum, at 0 K, with the film strained to the substrate. Indices are on the axes of each space group's standard setting. Each crystal was relaxed beforehand in r²SCAN+rVV10 in VASP. The learned potential PET-MAD ranked its faces and endings, and with D3 chose the arrangement, and but for magnetic metals and some other magnets set the film's thinning and inner displacements and each slab's far face, which DFT holds as they are. r²SCAN+rVV10 in our DFT code (PAW, 480 eV, dipole correction) relaxed up to 6 Å on each side of the interface, and the same atoms of each slab alone, for up to three pairs of endings. The values are those of the pair with the highest work of separation less the cost of its two cuts, which is the potential's less what the bare slabs gain in DFT.", "check_against_measurements": {"summary": "The works were compared with published values for 30 pairs. The 6 pairs of solid elements, whose values rest on estimated surface energies, were 0.27 J/m² off (root mean square), but the 24 of a metal on a carbide, nitride or boride, mostly measured as liquid drops and then raised by 28% (the median by which the solid metals' calculated surface energies exceed their liquids' measured surface tensions), were 1.3 J/m² too high on average, and their differences hardly beat predicting none (1.15 against 1.26 J/m²). The work functions of 41 faces, nearly all of elements, were 0.31 eV off, and 0.11 eV too low on average. Works between other compounds, and the distance, are unchecked. About a fifth of the library was added after this comparison: most of its magnets, ordered alloys and semimetals, every crystal of over 24 atoms, and those with Pr, Nd or a noble gas.", "properties": {"work of separation": {"bar": "missed, with an error in a change of 1.18 J/m², against a bar of 0.45 and 1.44 for predicting no change", "least_change_taken_as_resolved": "1.45 J/m²"}, "contact potential": {"bar": "missed, with an error in a change of 0.41 eV, against a bar of 0.30 and 0.82 for predicting no change", "least_change_taken_as_resolved": "0.45 eV"}}}, "warnings": ["Nothing tests how far the two crystals would react in time, or whether this interface could be grown. Other faces, endings or oxygen contents can give very different values."], "caution": "Some of these results are doubtful; see the notes after them.", "substrate": {"formula": "W", "space_group": "Pm-3n", "lattice_lengths_A": [5.037, 5.037, 5.037], "face": "(100)", "cells_in_the_ending": 1, "outer_planes_before_relaxing": "W₃, W at 1.3 Å, W₃ at 2.5 Å", "bare_work_function_eV": 5.13}, "film": {"formula": "HfSiS", "space_group": "P4/nmm", "lattice_lengths_A": [3.515, 3.515, 7.999], "face": "(001)", "cells_in_the_ending": 1, "outer_planes_before_relaxing": "S, Hf at 0.9 Å", "on_the_relaxed_bare_face": "each element's outermost atom lies at a depth of 0.0 Å for S, 1.0 Å for Hf and 3.1 Å for Si", "note": "The lattice lengths are the unstrained crystal's, and the bare levels the strained film's.", "bare_work_function_eV": 4.75}, "fit": "2 cells of HfSiS(001) on 1 of W(100), with [1-10] along [010], in 25.4 Å² and 44 atoms; the film is strained by +1.3% and +1.3% in the plane and −0.7% along its normal", "values": {"work_of_separation_J_per_m2": 2.64, "shortest_distance_across_A": 2.46, "contact_potential_eV": -0.38}, "standard_errors": {}, "definitions": {"work_of_separation_J_per_m2": "The energy to part the interface into two relaxed slabs, with the film still strained.", "shortest_distance_across_A": "The shortest distance between an atom of the substrate and one of the film.", "contact_potential_eV": "The film's work function less the substrate's, on the bare faces that join."}, "search": ["the learned potential PET-MAD, with D3's dispersion, relaxed 32 placings of 2 pairs of endings, and has a work of separation of 2.77 J/m² for this one", "W ends, before relaxing and in one cell of its face, in W₃, W at 1.3 Å, W₃ at 2.5 Å", "HfSiS ends, before relaxing and in one cell of its face, in S, Hf at 0.9 Å"], "other_endings": ["in the same DFT with W ending in W, W₃ at 1.3 Å, W at 2.5 Å, which ranks 0.85 J/m² behind: contact potential +0.34 eV and work of separation 1.78 J/m², with a bare work function of 4.41 eV for W and S–W nearest across (its joined cell's furthest atom, of W, moved 0.20 Å)"], "bonding": "shortest distance across 2.46 Å (S–W, the film's atom first); contacts within 1.17 times their covalent radii and 0.7 Å of both atoms' shortest: S–W 15.8 per nm² at 2.46–2.57 Å", "structure": {"cell_A": [[5.037, 0.0, 0.0], [0.0, 5.037, 0.0], [0.0, 0.0, 40.32]], "symbols": "W W W W W W W W W W W W W W W W W W W W S Hf Si Si Hf S S Hf Si Si Hf S S Hf Si Si Hf S S Hf Si Si Hf S", "substrate_atoms": 20, "positions_from_the_learned_potential_A": [[5.03, 2.52, 6.62], [0.0, 5.04, 7.58], [2.52, 1.25, 7.82], [2.52, 3.79, 7.82], [5.04, 2.52, 9.0], [2.52, 2.52, 10.27], [1.25, 5.04, 10.25], [3.79, 5.04, 10.25], [0.0, 2.52, 11.54], [0.0, 0.0, 12.77], [2.52, 1.26, 12.77], [2.52, 3.78, 12.77], [0.0, 2.52, 14.09], [2.52, 2.52, 15.22], [1.25, 0.0, 15.26], [3.79, 5.04, 15.27], [0.0, 2.52, 16.66], [0.0, 0.0, 17.9], [2.51, 1.27, 17.59], [2.53, 3.76, 17.59], [3.78, 1.26, 33.7], [1.27, 1.26, 32.74], [0.01, 2.52, 30.63], [0.01, 0.0, 30.63], [3.78, 1.26, 28.51], [1.27, 1.26, 27.64], [3.78, 1.26, 25.72], [1.27, 1.26, 24.85], [0.01, 2.52, 22.73], [0.01, 0.0, 22.73], [3.78, 1.25, 20.61], [1.26, 1.25, 19.73], [1.26, 3.78, 33.7], [3.78, 3.78, 32.74], [2.52, 0.0, 30.63], [2.53, 2.52, 30.63], [1.27, 3.78, 28.51], [3.78, 3.78, 27.64], [1.27, 3.78, 25.72], [3.78, 3.78, 24.85], [2.52, 0.0, 22.74], [2.52, 2.52, 22.72], [1.26, 3.79, 20.61], [3.78, 3.79, 19.73]], "relaxed_positions_A": [[5.03, 2.52, 6.62], [0.0, 5.04, 7.58], [2.52, 1.25, 7.82], [2.52, 3.79, 7.82], [5.04, 2.52, 9.0], [2.52, 2.52, 10.27], [1.25, 5.04, 10.25], [3.79, 5.04, 10.25], [0.0, 2.52, 11.54], [0.0, 0.0, 12.77], [2.52, 1.26, 12.77], [2.52, 3.78, 12.77], [0.0, 2.52, 14.1], [2.52, 2.52, 15.25], [1.25, 0.0, 15.29], [3.79, 5.03, 15.29], [0.0, 2.52, 16.66], [0.0, 0.0, 17.9], [2.51, 1.26, 17.63], [2.53, 3.77, 17.63], [3.78, 1.26, 33.8], [1.26, 1.26, 32.84], [0.0, 2.52, 30.73], [0.0, 0.0, 30.73], [3.78, 1.26, 28.61], [1.26, 1.26, 27.74], [3.78, 1.26, 25.82], [1.26, 1.26, 24.95], [0.0, 2.52, 22.8], [0.0, 0.0, 22.79], [3.77, 1.26, 20.67], [1.27, 1.25, 19.75], [1.26, 3.78, 33.8], [3.78, 3.78, 32.84], [2.52, 0.0, 30.73], [2.52, 2.52, 30.73], [1.26, 3.78, 28.61], [3.78, 3.78, 27.74], [1.26, 3.78, 25.82], [3.78, 3.78, 24.95], [2.52, 0.0, 22.8], [2.52, 2.52, 22.8], [1.27, 3.78, 20.67], [3.77, 3.78, 19.76]], "largest_force_eV_per_A": 0.028}, "notes_on_the_results": {"warnings": ["HfSiS has few states at its Fermi level, which its faces, strain or doping can therefore move, and it's calculated without spin–orbit coupling."]}, "run_times": ["structure search with the learned potential PET-MAD and D3 (44 atoms): 126 s on 16 vCPUs (Intel Xeon).", "r²SCAN+rVV10 relaxation of a slab in our DFT code, 5 runs (20 to 44 atoms): 28 to 106 s each on 16 vCPUs (AMD EPYC).", "r²SCAN+rVV10 single point of a slab in our DFT code, 5 runs (20 to 44 atoms): 37 to 232 s each on 16 vCPUs (AMD EPYC)."]}